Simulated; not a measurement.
{"formula": "BaSc2Bi2S", "space_group": "P4/mmm", "property": "orbital make-up of the electronic states", "method": {"name": "r²SCAN+rVV10, with Löwdin's projections of the states", "program": "our DFT code", "known_error": "In our tests on 61 crystals, our DFT code and VASP agreed within 0.05 eV on a centre and 1 point on a share nine times in ten, but another choice of orbitals often changes a share by 10 to 60% of itself, and typically moves a centre by 0.1 eV, or by 0.3 for an early metal's d and 0.7 for a metal's p."}, "notes": ["Our DFT code projects the states on free atoms' orbitals, made orthogonal by Löwdin's method, and our own script averages over energy, so counts and shares are approximate.", "A shell's centre is the mean energy of the middle 80% of its filled states, over all its element's atoms, and its marks are the means around their 10% and 90% points. Its count includes its share of the bonds, so a formally empty shell has one too.", "Energies are from the Fermi level, and states are counted down to −17 eV. A shell may have gaps between its marks, so its centre is a mean and needn't be a level. Weight in a distant band can pull a mark far out, and the centre too.", "Densities of states are of both spins, and are converged to about 5%, except beside narrow peaks and in dips. Those at the Fermi level are averaged over about 0.1 eV, so beside a steep edge they take in its tail.", "The rest of the states lies in shells that aren't named, such as most elements' outer s, or in no orbital, as between the atoms. Most metals' empty p shells aren't projected on, so their neighbours' counts and shares take in part of that weight.", "The empty d shell of Ba is projected on for the shares, and not for the counts.", "The d shells of Ba and Sc are wide enough to take in part of the neighbours' states, so their weight in the filled states and at the Fermi level can be too high.", "These states are calculated without spin–orbit coupling, which would split Ba 5p and Bi 6p."], "values": {"filled_shells": {"Ba 5p": {"electrons_per_atom": 6.0, "centre_eV": -14.84, "lower_mark_eV": -15.0, "upper_mark_eV": -14.6}, "Sc 3d": {"electrons_per_atom": 1.9, "centre_eV": -2.97, "lower_mark_eV": null, "upper_mark_eV": -0.4}, "Bi 6s": {"electrons_per_atom": 1.8, "centre_eV": -11.21, "lower_mark_eV": -11.8, "upper_mark_eV": -9.4}, "Bi 6p": {"electrons_per_atom": 4.1, "centre_eV": -2.7, "lower_mark_eV": -4.5, "upper_mark_eV": -1.4}, "S 3p": {"electrons_per_atom": 4.8, "centre_eV": -5.36, "lower_mark_eV": -6.3, "upper_mark_eV": -3.9}}, "states_at_the_fermi_level_per_eV_per_atom": 0.39, "mean_states_per_eV_per_atom_in_ranges_from_the_fermi_level": {"−1.5 to 0 eV": 0.21, "−0.3 to 0 eV": 0.32, "0 to 0.3 eV": 0.53, "0 to 1.5 eV": 0.99}, "shares_at_the_fermi_level_percent": {"Sc 3d": 60, "Bi 6p": 17, "Ba 5d": 10, "S 3p": 2, "Bi 6s": 2, "the rest": 8}, "states_at_the_fermi_level_per_eV_per_atom_of_its_element": {"Ba 5d": 0.24, "Sc 3d": 0.7, "Bi 6s": 0.021, "Bi 6p": 0.2, "S 3p": 0.047}}, "structure": {"cell": {"a": 4.905, "c": 7.188}, "sites": [["Ba", "1a", 0, 0, 0], ["Sc", "2e", 0, 0.5, 0.5], ["Bi", "2h", 0.5, 0.5, 0.233], ["S", "1b", 0, 0, 0.5]], "relaxed_in": "r²SCAN+rVV10", "starting_structure": "a calculated one from the Alexandria database"}, "ground_state": {"method": "r²SCAN+rVV10", "program": "our DFT code", "energy_above_hull_meV_per_atom": 7, "magnetic_order": "none"}, "notes_on_the_results": {"notes": ["Part of Sc 3d lies far down, among the s bands, which pull its lower mark down to −8.5 eV, so that isn't given as a value.", "Within 1.5 eV of the Fermi level the density of states, per eV and atom and averaged over about 0.1 eV, is highest (1.51) at the upper end of that range. Within 1.5 eV of the Fermi level it is lowest (0.13) at −1.10 eV."]}, "run_times": {"this_property": ["Our DFT code, r²SCAN+rVV10 single point with density of states, 2 runs (6 atoms, 245 k-points, 1,764-point k-mesh for the density of states): 11 s each on 16 vCPUs (AMD EPYC).", "Of these, the runs added for the analysis of the shells (methods run: r²SCAN+rVV10) used 2.9 vCPU-minutes.", "Of these, the runs added for the analysis of the Fermi level (methods run: r²SCAN+rVV10) used 2.9 vCPU-minutes.", "A calculation may also rest on runs that weren't added for it."]}}